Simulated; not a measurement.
{"formula": "MgScVS4", "space_group": "Imma", "property": "dielectric response", "method": {"name": "r²SCAN finite displacements for the vibrations and the Born charges, by forces and Berry phases, and PBEsol+U (U = 2.4 eV on V) perturbation theory for the electronic permittivity, at 0 K, in its magnetic order and averaged over that order's domains", "program": "dft", "known_error": "In our tests on magnetic insulators, nearly all with a U, PBEsol's electronic permittivity on its own structures was typically 17% above the measured one (17 crystals, whose mean errors ran from 5 to 40%), and in CrN, where it stood in as it does here, both permittivities were about 35% above those of one measured film."}, "notes": ["The indices and the reflectance, at normal incidence, hold well below the gap and above the vibrations, and the polarisability is by Clausius and Mossotti's relation. A single permittivity is a mean over directions, and the single index and the reflectance follow from the mean electronic permittivity. The principal indices are listed lowest first, and the birefringence is their spread.", "Tensors have x along a and y in the plane of a and b, and a Born tensor is that of the atom at its site's listed position, with a row for each direction of the field. An element's sites are numbered in the structure's order.", "The listed frequencies are harmonic, at Γ and transverse, with each degenerate set given once. Stability away from Γ wasn't calculated.", "The remaining notes are on the crystal's structure and ground state.", "r²SCAN can choose the wrong magnetic order, or give one to a crystal that really has none."], "caution": "Some of these results are doubtful; see the notes after them.", "structure": {"cell": {"a": 7.425, "b": 7.45, "c": 10.346}, "sites": [["Mg", "4e", 0, 0.25, 0.6261], ["Sc", "4a", 0, 0, 0], ["V", "4c", 0.25, 0.25, 0.25], ["S", "8h", 0, 0.0276, 0.2478], ["S", "8i", 0.2372, 0.25, 0.0132]], "relaxed_in": "r²SCAN", "starting_structure": "a calculated one from the Alexandria database"}, "values": {"static_permittivity": 14.5, "electronic_permittivity": 7.41, "ionic_permittivity": 7.13, "refractive_index": 2.72, "principal_refractive_indices": [2.678, 2.723, 2.766], "birefringence": 0.087, "reflectance_below_the_gap": 0.214, "electronic_polarisability_Å3_per_formula_unit": 23.3, "static_permittivity_tensor": [[13.0, 0, 0], [0, 14.9, 0], [0, 0, 15.8]], "electronic_permittivity_tensor": [[7.42, 0, 0], [0, 7.17, 0], [0, 0, 7.65]], "born_charges_e": [{"site": "Mg", "mean": 2.36, "tensor": [[2.14, 0, 0], [0, 2.54, 0], [0, 0, 2.39]]}, {"site": "Sc", "mean": 3.69, "tensor": [[2.92, 0, 0], [0, 4.46, 1.75], [0, 1.93, 3.7]]}, {"site": "V", "mean": 3.0, "tensor": [[3.58, 0, 1.04], [0, 2.03, 0], [0.9, 0, 3.38]]}, {"site": "S1", "mean": -2.2, "tensor": [[-2.24, 0, 0], [0, -2.18, -0.24], [0, -0.22, -2.18]]}, {"site": "S2", "mean": -2.33, "tensor": [[-2.08, 0, -0.19], [0, -2.34, 0], [-0.2, 0, -2.56]]}], "infrared_active_frequencies_cm-1": [104, 110, 125, 130, 133, 156, 233, 240, 242, 250, 264, 268, 271, 298, 309, 311, 352, 357, 370, 374], "permittivity_that_each_adds": [0.0, 0.03, 0.0, 0.16, 0.08, 0.02, 1.07, 2.1, 0.36, 1.1, 0.03, 0.91, 0.01, 0.14, 0.11, 0.06, 0.28, 0.25, 0.34, 0.07], "other_optical_frequencies_cm-1": [105, 159, 180, 186, 190, 201, 209, 210, 218, 221, 233, 277, 279, 279, 283, 353, 354, 367, 373], "highest_polar_longitudinal_frequency_cm-1": 410}, "ground_state": {"method": "r²SCAN", "program": "dft", "energy_above_hull_meV_per_atom": 42, "magnetic_order": "antiferromagnetic"}, "notes_on_the_results": {"notes": ["Perturbation theory here doesn't take r²SCAN with spin, so the electronic permittivity is PBEsol+U's, on the same structure. HSE06 gave no electronic permittivity. The response to a field didn't converge with the k-points of our usual mesh, and no finer one was run. So PBEsol stood in for HSE06, with a U of 2.4 eV on V. In our tests PBEsol+U's value was 8 to 34% above HSE06's in seven magnets, and 81% in one with a narrow gap, so it doesn't compare well with another crystal's in HSE06.", "Of the 7.13 that the ions add to the mean permittivity, 2.10 comes from the vibration at 240 cm⁻¹ (kinetic energy 46% S, 30% V and 23% Sc), 1.10 from that at 250 cm⁻¹ (52% S and 46% Sc) and 1.07 from that at 233 cm⁻¹ (55% S, 25% V and 19% Sc). The lowest vibration that adds 0.1 or more is at 130 cm⁻¹ (38% S, 30% V and 23% Mg), and adds 0.16. The polar vibrations' mean frequency, weighted by what each adds and taken over inverse squares, is 244 cm⁻¹.", "The lowest optical vibration's kinetic energy is 47% Sc, 38% S and 16% V, and the highest one's 66% S and 21% Sc.", "With so narrow a gap the electronic permittivity can be far off.", "Whether it has a gap depends on its magnetic state, since it is a metal in at least one other that was tried.", "The structure's symmetry forbids piezoelectricity.", "For comparison, the crystal was relaxed again and calculated wholly in PBEsol, with a U of 2.4 eV on V. Its volume there is 1.7% smaller. Its gap on the k-mesh is then 0.91 eV. That gives a mean electronic permittivity of 7.47 and a static one of 14.4, with the lowest vibration at 93 cm⁻¹. That relaxation, and any run in PBEsol with phonons or Berry phases, count in this record's times, but not in its values.", "The remaining notes are on the crystal's structure and ground state.", "In its magnetic order, a distortion strains the crystal by up to 0.9% and shifts atoms by up to 0.03 Å, which is averaged out in the structure that is given.", "Without a U, the gap in r²SCAN of a compound with moments on an open d shell can be several times too narrow."]}, "run_times": {"this_property": ["r²SCAN finite-difference Γ-point phonons with their ground state (28 atoms, 72 k-points, spin-polarised): 92 min on 16 vCPUs (Intel Xeon).", "r²SCAN single point with Berry-phase polarisation, 45 runs (28 atoms, 100 k-points, spin-polarised): 82 s to 5.3 min each on 16 vCPUs (Intel Xeon), summing to 2.9 h.", "HSE06 single point (28 atoms, 16 k-points, spin-polarised): 3.0 min on 16 vCPUs (Intel Xeon).", "HSE06 DFPT permittivity and Born charges with their ground state (28 atoms, 16 k-points, spin-polarised): 4.5 h on 32 vCPUs (Intel Xeon).", "PBEsol+U single point, 2 runs (28 atoms, 18 k-points, spin-polarised): 40 to 46 s each on 4 vCPUs (Intel Xeon).", "PBEsol+U single point, 3 runs (28 atoms, spin-polarised): from 42 s to 50 s (both of those: 72 k-points) on 16 vCPUs (Intel Xeon), summing to 2.4 min.", "PBEsol+U search for the lowest filling of the orbitals (28 atoms, 4 k-points, spin-polarised, light settings): 2.2 min on 4 vCPUs (Intel Xeon).", "PBEsol+U single point with band energies, 6 runs (28 atoms, 72 k-points, spin-polarised): from 37 s (bands at 15 k-points) to 1.9 min (bands at 88 k-points) on 16 vCPUs (Intel Xeon), summing to 6.7 min.", "PBEsol+U DFPT permittivity and Born charges with their ground state (28 atoms, 36 k-points, 384-point k-mesh for the field's response in a reduced basis, spin-polarised): 14 min on 32 vCPUs (Intel Xeon).", "PBEsol+U relaxation (28 atoms, 32 k-points, spin-polarised, 6 steps): 58 s on 16 vCPUs (Intel Xeon).", "PBEsol+U DFPT Γ-point phonons, permittivity and Born charges with their ground state (28 atoms, 36 k-points, 384-point k-mesh for the field's response in a reduced basis, spin-polarised): 52 min on 32 vCPUs (Intel Xeon).", "Together these used 255 vCPU-hours."]}}